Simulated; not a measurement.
{"material": "amorphous Ta₅₂Lu₂₉Al₁₉ oxide", "family": "amorphous high-κ oxides", "design": {"base": "Ta", "second": "Al", "second_percent": 19, "third": "Lu", "third_percent": 29, "fourth": null, "fourth_percent": 0, "nitrogen": 0}, "nominal_atomic_percent": {"Al": 6.29, "Lu": 9.6, "O": 66.89, "Ta": 17.22}, "method": "One cell of this glass, which learned potentials quenched from the melt and DFT then relaxed. One cell's values scatter about the glass's. Springs kept the hot anions from pairing. So fast a quench leaves more disorder than a real glass has, and the composition may really crystallise or unmix. VASP then calculated the cells in r²SCAN+rVV10 at one k-point, without spin. A cell counts as relaxed if no force is over 0.15 eV/Å. A learned potential proposes how the ions follow a strain or a field, and directions in which it slides are pinned. That can leave one cell's modulus a fifth too high. The moduli are Voigt's averages, an upper bound. Neighbours are counted within 1.32 times the cation's usual distance to its three nearest anions, and their means are over the cations. The mean bond length averages each kind of bond's median. The formation energy is from the elements' crystals and molecules, whose runs had their own cutoff and k-meshes, with no correction. The electrons' responses are plain r²SCAN's. The spectrum is of independent electrons on a finer mesh, with the empty bands raised by HSE06's shift. Tauc's line is fitted where α is 30,000 to 200,000 per cm, and no gap is given where it ends well below the cells' lowest transitions. The index is at 633 nm, from ε∞ in a finite field, with that spectrum's dispersion.", "check_against_measurements": {"summary": "Against measurements on dense films and bulk glasses of oxides and oxynitrides, this method's mean error, and its root-mean-square error in a change, were: density 1% low and 5% (45 cases); Young's modulus 18% low and 21% (29 cases); index 1% high and 3% (34 cases); dielectric constant κ 3% low and 37% (76 cases); Tauc gap 13% low and 23% (31 cases, and 1 with no value). Over amorphous materials of all sorts, they were 1% high and 2% for 50 bond lengths, and 1% high and 13% for 53 coordination numbers. No formation energy or thermal conductivity was compared.", "properties": {"density": {"bar": "met", "least_change_taken_as_resolved": "12%"}, "Young's modulus": {"bar": "missed, with an error in a change of 21% (23% among films), against a bar of 11% and 64% for predicting no change", "least_change_taken_as_resolved": "26%"}, "refractive index": {"bar": "missed, with an error in a change of 4.1% among films, against a bar of 3.5% and 19% for predicting no change", "least_change_taken_as_resolved": "7%"}, "dielectric constant κ": {"bar": "missed, with an error in a change of 37% (45% among films), against a bar of 15% and 90% for predicting no change", "least_change_taken_as_resolved": "57%"}, "Tauc gap": {"bar": "missed, with an error in a change of 23%, against a bar of 9% and 39% for predicting no change", "least_change_taken_as_resolved": "26%"}, "mean bond length": {"bar": "missed, with an error in a change of 2.7% among films, against a bar of 2% and 22% for predicting no change", "least_change_taken_as_resolved": "4%"}, "mean coordination number": {"bar": "missed, with an error in a change of 13% (15% among films), against a bar of 10% and 69% for predicting no change", "least_change_taken_as_resolved": "17%"}}}, "atoms_in_the_cell": {"Al": 6, "Lu": 9, "O": 65, "Ta": 17}, "density_g_per_cm3": 7.448, "mean_coordination": 5.406, "mean_bond_length_angstrom": 2.022, "formation_energy_ev_per_atom": -3.277, "static_dielectric_constant": 17.208, "refractive_index": 1.981, "tauc_gap_ev": 5.043, "electronic_dielectric_constant": 3.797, "hse06_gap_between_levels_at_gamma_ev": 4.878, "failures": ["It gave no elastic constants. They came out unstable, which this method's noise can cause."], "structure_from_the_learned_potential": {"cubic_cell_side_angstrom": 10.972, "positions_angstrom": {"Al": [[2.19, 9.266, 10.953], [3.371, 7.223, 1.233], [0.867, 1.477, 3.899], [10.503, 0.937, 6.639], [3.623, 10.178, 2.705], [10.568, 3.514, 8.172]], "Lu": [[8.739, 1.982, 2.238], [6.135, 7.756, 10.05], [9.287, 5.308, 0.081], [9.329, 6.865, 3.542], [4.302, 4.579, 8.45], [1.168, 6.137, 6.271], [4.989, 0.024, 9.242], [1.548, 0.415, 8.795], [6.093, 8.247, 4.297]], "O": [[0.145, 1.852, 8.004], [2.776, 5.981, 2.247], [7.979, 7.249, 5.122], [3.258, 9.613, 4.291], [2.925, 3.301, 1.432], [6.589, 2.341, 6.696], [6.78, 1.278, 1.268], [5.135, 0.893, 5.107], [10.034, 7.367, 10.215], [0.885, 7.992, 5.192], [2.305, 1.334, 5.07], [1.114, 3.291, 3.676], [10.201, 8.551, 2.837], [0.746, 9.905, 0.837], [7.895, 5.93, 7.839], [8.4, 3.221, 0.301], [8.799, 10.667, 1.765], [0.716, 10.607, 6.736], [7.263, 0.993, 9.655], [9.436, 3.682, 3.192], [10.751, 4.65, 9.471], [9.846, 10.241, 9.01], [8.778, 0.491, 6.822], [3.498, 0.898, 7.761], [2.86, 0.677, 2.138], [7.807, 1.492, 4.107], [2.326, 7.413, 10.777], [6.264, 3.678, 9.132], [10.756, 1.261, 2.444], [2.875, 8.881, 6.869], [3.141, 10.751, 10.437], [0.369, 5.551, 0.788], [6.115, 8.135, 6.697], [9.782, 8.06, 7.17], [3.186, 8.944, 1.533], [0.174, 4.259, 6.687], [6.26, 9.792, 10.936], [4.417, 7.247, 5.256], [6.408, 10.786, 7.481], [7.698, 8.78, 8.664], [5.042, 6.511, 8.754], [4.263, 3.884, 3.826], [5.064, 6.972, 0.872], [8.831, 3.26, 8.246], [5.767, 6.035, 3.499], [3.777, 3.524, 6.497], [2.505, 5.321, 4.784], [10.576, 1.883, 5.174], [5.981, 4.067, 1.093], [1.29, 9.332, 9.349], [4.694, 1.915, 10.532], [5.391, 10.184, 2.786], [7.227, 9.916, 4.935], [7.22, 8.374, 2.317], [7.318, 6.225, 10.883], [2.658, 4.723, 9.786], [1.559, 1.838, 10.412], [0.745, 10.561, 3.932], [4.626, 8.952, 8.839], [3.321, 6.016, 7.047], [8.298, 5.717, 2.116], [10.699, 5.671, 4.579], [8.505, 4.115, 5.733], [5.807, 4.997, 6.485], [0.922, 6.876, 8.397]], "Ta": [[10.659, 10.228, 2.271], [10.669, 8.395, 8.867], [1.228, 5.821, 10.132], [1.753, 9.536, 5.427], [6.897, 10.128, 1.664], [2.603, 4.304, 3.025], [10.163, 3.871, 4.856], [4.425, 5.327, 5.201], [6.446, 5.793, 1.672], [7.03, 0.669, 5.534], [6.656, 2.653, 10.837], [7.943, 7.525, 7.003], [4.338, 7.729, 7.353], [3.015, 1.651, 0.509], [3.775, 1.715, 6.076], [7.377, 3.901, 7.299], [8.039, 10.719, 8.484]]}}, "structure_relaxed_by_dft": {"cubic_cell_side_angstrom": 10.928, "positions_angstrom": {"Al": [[2.217, 9.22, 10.858], [3.398, 7.242, 1.243], [0.845, 1.471, 3.847], [10.458, 0.955, 6.588], [3.607, 10.157, 2.722], [10.525, 3.542, 8.137]], "Lu": [[8.69, 1.968, 2.201], [6.164, 7.702, 9.962], [9.295, 5.272, 0.166], [9.363, 6.952, 3.521], [4.278, 4.488, 8.416], [1.148, 6.213, 6.241], [4.949, 0.031, 9.199], [1.419, 0.393, 8.818], [6.073, 8.242, 4.273]], "O": [[0.158, 1.894, 7.921], [2.822, 6.026, 2.276], [7.949, 7.199, 5.092], [3.215, 9.565, 4.295], [2.886, 3.326, 1.424], [6.586, 2.317, 6.672], [6.696, 1.254, 1.29], [5.104, 0.79, 5.139], [10.011, 7.343, 10.257], [0.685, 7.99, 5.016], [2.263, 1.289, 5.009], [1.083, 3.295, 3.689], [10.301, 8.495, 2.571], [0.771, 9.988, 0.656], [7.862, 5.923, 7.811], [8.358, 3.208, 0.323], [8.772, 10.627, 1.672], [0.685, 10.56, 6.679], [7.266, 1.033, 9.67], [9.357, 3.681, 3.164], [10.727, 4.603, 9.494], [9.922, 10.278, 8.977], [8.75, 0.517, 6.822], [3.414, 0.847, 7.726], [2.869, 0.706, 2.145], [7.751, 1.401, 4.065], [2.358, 7.371, 10.738], [6.255, 3.659, 9.108], [10.738, 1.301, 2.364], [2.667, 8.607, 6.782], [3.111, 10.741, 10.393], [0.438, 5.496, 0.871], [6.084, 8.064, 6.78], [9.803, 7.998, 7.137], [3.159, 8.953, 1.52], [0.16, 4.309, 6.657], [6.212, 9.741, 10.87], [4.418, 7.22, 5.283], [6.415, 10.731, 7.528], [7.794, 8.761, 8.674], [4.966, 6.447, 8.765], [4.206, 3.851, 3.787], [5.095, 7.012, 0.895], [8.799, 3.272, 8.248], [5.719, 5.998, 3.512], [3.771, 3.462, 6.444], [2.497, 5.339, 4.768], [10.512, 1.868, 5.115], [5.943, 4.059, 1.122], [1.349, 9.21, 9.245], [4.645, 1.954, 10.462], [5.373, 10.085, 2.816], [7.269, 9.806, 5.081], [7.269, 8.38, 2.347], [7.309, 6.17, 10.85], [2.668, 4.638, 9.789], [1.484, 1.866, 10.399], [0.701, 10.515, 3.847], [4.52, 8.909, 8.795], [3.29, 5.92, 7.032], [8.279, 5.742, 2.158], [10.697, 5.653, 4.497], [8.49, 4.099, 5.709], [5.776, 4.962, 6.482], [0.896, 6.795, 8.424]], "Ta": [[10.65, 10.226, 2.123], [10.618, 8.347, 8.867], [1.262, 5.764, 10.14], [1.652, 9.469, 5.358], [6.861, 10.116, 1.635], [2.554, 4.337, 3.001], [10.162, 3.867, 4.795], [4.414, 5.289, 5.167], [6.435, 5.786, 1.687], [7.009, 0.652, 5.552], [6.604, 2.665, 10.79], [7.928, 7.52, 6.954], [4.263, 7.646, 7.346], [2.967, 1.673, 0.502], [3.719, 1.653, 6.045], [7.373, 3.911, 7.249], [8.061, 10.712, 8.506]]}}, "run_times": ["melt and quench on the learned potential PET-MAD-S 1.6 (with VASP's single points, to correct its pressure), 6 runs (97 to 103 atoms): 3,366 to 5,742 s each on 4 vCPUs (Intel Xeon).", "r²SCAN+rVV10 relaxation in VASP, 6 runs (97 to 103 atoms): 1,863 to 8,209 s each on 16 vCPUs (AMD EPYC, Intel Xeon).", "r²SCAN response to a field in VASP, 3 runs (97 to 102 atoms): 3,034 to 3,993 s each on 16 vCPUs (AMD EPYC).", "r²SCAN+rVV10 force constants in VASP, 3 runs (97 to 102 atoms): 958 to 1,068 s each on 16 vCPUs (AMD EPYC).", "r²SCAN+rVV10 elastic constants in VASP, with no result: 2,028 s on 16 vCPUs (AMD EPYC).", "HSE06 levels in VASP, 3 runs (97 to 102 atoms): 479 to 577 s each on 16 vCPUs (AMD EPYC).", "r²SCAN optical spectrum in VASP, 3 runs (97 to 102 atoms): 787 to 1,409 s each on 16 vCPUs (AMD EPYC).", "r²SCAN+rVV10 elastic constants in VASP, 4 runs (97 to 103 atoms): 1,235 to 1,750 s each on 16 vCPUs (AMD EPYC, Intel Xeon)."]}